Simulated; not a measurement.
{"formula": "C14H10N2O4S", "space_group": "P-1", "property": "orbital make-up of the electronic states", "method": {"name": "r²SCAN+rVV10, with Löwdin's projections of the states", "program": "our DFT code", "known_error": "In our tests on 61 crystals, our DFT code and VASP agreed within 0.05 eV on a centre and 1 point on a share nine times in ten, but another choice of orbitals often changes a share by 10 to 60% of itself, and typically moves a centre by 0.1 eV, or by 0.3 for an early metal's d and 0.7 for a metal's p."}, "notes": ["Our DFT code projects the states on free atoms' orbitals, made orthogonal by Löwdin's method, and our own script averages over energy, so counts and shares are approximate.", "A shell's centre is the mean energy of the middle 80% of its filled states, over all its element's atoms, and its marks are the means around their 10% and 90% points. Its count includes its share of the bonds, so a formally empty shell has one too.", "Energies are from the valence-band top, and states are counted down to −12 eV. A shell may have gaps between its marks, so its centre is a mean and needn't be a level. Weight in a distant band can pull a mark far out, and the centre too.", "The shares of the highest filled and the lowest empty state are means over any states that are degenerate with them. Those within 0.3 eV can differ, since a flatter band nearby can outweigh that state.", "The rest of the states lies in shells that aren't named, such as most elements' outer s, or in no orbital, as between the atoms.", "The remaining notes are on the crystal's structure and ground state.", "In a crystal of molecules, the gap in r²SCAN+rVV10 was typically 35 to 45% narrower than by G₀W₀ in our tests."], "caution": "Some of these results are doubtful; see the notes after them.", "structure": {"cell": {"a": 7.742, "b": 7.878, "c": 11.271, "alpha": 78.99, "beta": 88.65, "gamma": 68.62}, "sites": [["C", "2i", 0.0114, 0.1152, 0.3228], ["C", "2i", 0.1005, 0.2553, 0.5132], ["C", "2i", 0.0846, 0.7036, 0.5178], ["C", "2i", 0.1258, 0.775, 0.6127], ["C", "2i", 0.1955, 0.0782, 0.354], ["C", "2i", 0.1994, 0.4281, 0.1057], ["C", "2i", 0.2064, 0.6038, 0.0605], ["C", "2i", 0.2393, 0.1482, 0.4486], ["C", "2i", 0.2551, 0.2936, 0.0355], ["C", "2i", 0.2692, 0.6526, 0.9474], ["C", "2i", 0.3171, 0.3368, 0.9198], ["C", "2i", 0.3242, 0.5159, 0.8789], ["C", "2i", 0.3811, 0.2346, 0.8252], ["C", "2i", 0.425, 0.3479, 0.7322], ["H", "2i", 0.0236, 0.9428, 0.7485], ["H", "2i", 0.1356, 0.3052, 0.5888], ["H", "2i", 0.1507, 0.4006, 0.1953], ["H", "2i", 0.1946, 0.6208, 0.4682], ["H", "2i", 0.2494, 0.1574, 0.0691], ["H", "2i", 0.2749, 0.7889, 0.9175], ["H", "2i", 0.3041, 0.994, 0.3043], ["H", "2i", 0.3828, 0.1197, 0.4726], ["H", "2i", 0.3936, 0.0934, 0.8256], ["H", "2i", 0.4759, 0.3261, 0.6442], ["O", "2i", 0.0902, 0.7024, 0.2358], ["O", "2i", 0.1583, 0.8957, 0.0967], ["O", "2i", 0.3807, 0.8473, 0.7201], ["O", "2i", 0.4755, 0.6521, 0.5622], ["N", "2i", 0.1477, 0.7429, 0.1359], ["N", "2i", 0.3976, 0.5182, 0.7644], ["S", "2i", 0.3586, 0.7134, 0.6579]], "relaxed_in": "r²SCAN+rVV10", "starting_structure": "a measured one from the Crystallography Open Database"}, "values": {"filled_shells": {"C 2p": {"electrons_per_atom": 2.8, "centre_eV": -4.63, "lower_mark_eV": -9.2, "upper_mark_eV": -0.9}, "H 1s": {"electrons_per_atom": 0.7, "centre_eV": -5.82, "lower_mark_eV": -9.7, "upper_mark_eV": -3.1}, "O 2p": {"electrons_per_atom": 4.6, "centre_eV": -3.74, "lower_mark_eV": -7.9, "upper_mark_eV": -1.5}, "N 2p": {"electrons_per_atom": 2.5, "centre_eV": -6.45, "lower_mark_eV": -9.6, "upper_mark_eV": -1.8}, "S 3p": {"electrons_per_atom": 1.5, "centre_eV": -7.59, "lower_mark_eV": -10.6, "upper_mark_eV": -4.4}}, "shares_within_0.3_eV_of_the_valence_band_top_percent": {"C 2p": 82, "N 2p": 11, "O 2p": 5, "the rest": 1}, "shares_within_0.3_eV_of_the_conduction_band_bottom_percent": {"O 2p": 39, "C 2p": 33, "N 2p": 25, "the rest": 3}, "shares_of_the_highest_filled_state_percent": {"C 2p": 84, "N 2p": 9, "O 2p": 6, "the rest": 1}, "shares_of_the_lowest_empty_state_percent": {"O 2p": 39, "C 2p": 33, "N 2p": 25, "the rest": 3}}, "ground_state": {"method": "r²SCAN+rVV10", "program": "our DFT code", "energy_above_hull_meV_per_atom": 363, "magnetic_order": "none"}, "notes_on_the_results": {"notes": ["What a shell has below the lowest energy that is counted, as in the 2s bands of N, O and F, is left out, so its count can be short. That limit may run through a band here, so the marks and centres of S 3p may depend on it.", "The remaining notes are on the crystal's structure and ground state.", "Its volume ends 7% smaller than in the measured structure from which it began. The calculation leaves out thermal and zero-point expansion."]}, "run_times": {"this_property": ["Our DFT code, r²SCAN+rVV10 single point with density of states (62 atoms, 48 k-points, 320-point k-mesh for the density of states): 3.5 min on 16 vCPUs (Intel Xeon)."]}}